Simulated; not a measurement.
{"property": "how strain changes a hop's barrier", "host": "SiGe ordered as zinc blende", "formula": "SiGe", "defect": "an interstitial Ag", "symbol": "Ag_i", "method": "Plane-wave PAW DFT, in a supercell of 256 sites with one k-point away from Γ, Gaussian smearing of 0.01 eV and no symmetry, at 0 K and without vibrations, dispersion or spin–orbit coupling. The starts are the lowest form and the highest saddle of the lowest path for long-range travel that a search with elastic bands had found in r²SCAN, without strain and with an older build. r²SCAN relaxed the atoms to 0.005 eV/Å without strain, and to 0.01 at each strain of the series. The saddle, to twice those forces, came from a minimum-mode search that tested its curvature and order once but not its ends, and was mostly followed by relaxations across that mode and our own Newton steps along it. HSE06 and PBEsol each moved the atoms again, without strain. Each method has its own lattice and elastic constants, and its cutoff's middle is 450 eV in r²SCAN, 390 eV in HSE06 and 390 eV in PBEsol. Each relaxed cell was searched for lower electronic states. A strained one starts from the unstrained structure and magnetic order, so another form may come lower under strain. Dipoles come from the stress less the perfect supercell's, averaged over the defect's own symmetry. Charged formation energies have Kumagai and Oba's correction, with r²SCAN's static permittivity and its slope in the strain. Their dipoles take the band edge's own slope, in place of the program's estimated offset. A barrier is a plain difference of energies.", "known_error": "This kind missed its check against measurements. The main methods missed five measured migration volumes, all small, by 93% of their mean size on average. Only one was in a host with a gap, germanium, where r²SCAN has the right sign but over twice the size. No saddle's anisotropy was checked. A migration volume can depend on the supercell's size, mostly in oxides and Ge. In r²SCAN a larger supercell changed 13 of 77 migration volumes by over 10% and 0.5 Å³, with a median of 19% among those. Ten of them were among the 32 in oxides, and two among the five in Ge.", "definitions": "Strain and stress are positive in tension. The conventional cell's a lies along x and its b in the plane of x and y, and tensors are listed as xx, yy, zz, yz, xz and xy. The elastic dipole is minus the formation energy's slope in the strain, with the atoms' chemical potentials fixed. The relaxation volume is that energy's slope in the pressure, where 1 Å³ is 6.24 meV/GPa. It's the crystal's change of volume at a fixed number of sites. An atom's listed neighbours are only its nearest, and may leave out bonds that are over about a tenth longer. A charged defect's values depend on where its electrons go, and have the Fermi level tied to the valence band's top unless they name the conduction band. Where a strain splits either edge, dipoles and slopes take its mean. The barrier is the saddle's energy over the lowest form's, which needn't lie beside it, and leaves out the defect's formation. The migration dipole is the saddle's less the mean over the lowest form's orientations, and a positive migration volume means that pressure raises the barrier. Under biaxial strain the crystal is a film on the named plane with a free face, and under uniaxial stress a bar along the named direction with free sides, both by linear elasticity. Slopes are for the printed orientation under each equivalent plane or direction. The series takes at each sign the one that lowers the energy most, as if the defect could turn, and does so for the form and the saddle separately, so it gives the easiest copy of this hop, which needn't be enough for long-range travel. The barrier's slopes hold only while a strain splits the lowest form's orientations by less than kT.", "notes": ["This charge needn't be the stable one at a given Fermi level."], "host_crystal": {"space_group": "F-43m", "a_b_c_Å": {"r²SCAN": [5.547, 5.547, 5.547], "HSE06": [5.551, 5.551, 5.551], "PBEsol": [5.54, 5.54, 5.54]}, "volume_per_atom_Å3": {"r²SCAN": 21.33, "HSE06": 21.38, "PBEsol": 21.25}, "bulk_modulus_GPa": {"r²SCAN": 84, "HSE06": 85, "PBEsol": 81}, "elastic_constants_in_r²SCAN_GPa": {"C11": 149, "C12": 52, "C44": 77}, "band_gap_eV": {"r²SCAN": 0.77, "HSE06": 1.1, "PBEsol": 0.46}, "gap_under_pressure_meV_per_GPa": {"r²SCAN": -17.5, "HSE06": -17.6, "PBEsol": -19.4}}, "lowest_form": {"charge": 1, "net_spin_μB": 0, "structure_in_r²SCAN": {"point_group_within_0.04_Å": "-43m", "in_words": "One Ag lies between the sites, with 4 Si at 2.53 Å and 6 Ge at 2.84 Å.", "nearest_atoms_Å": ["Ag 0.00 0.00 0.00", "Si -1.46 1.46 -1.46", "Si 1.46 -1.46 -1.46", "Si 1.46 1.46 1.46", "Si -1.46 -1.46 1.46", "Ge 0.00 -2.84 0.00", "Ge -2.84 0.00 0.00", "Ge 0.00 2.84 0.00", "Ge 2.84 0.00 0.00", "Ge 0.00 0.00 -2.84", "Ge 0.00 0.00 2.84"]}, "Bader_charges_and_volumes_in_r²SCAN": "Ag +0.04 e and 16.9 Å³; the perfect host's Ge -0.35 e and 23.4 Å³; the perfect host's Si +0.35 e and 19.2 Å³", "elastic_dipole_eV": {"r²SCAN": [8.8, 8.8, 8.8, 0.0, 0.0, 0.0], "HSE06": [8.8, 8.8, 8.8, 0.0, 0.0, 0.0], "PBEsol": [8.1, 8.1, 8.1, 0.0, 0.0, 0.0]}, "relaxation_volume_Å3": {"r²SCAN": 16.7, "HSE06": 16.5, "PBEsol": 16.1}, "relaxation_volume_with_the_Fermi_level_at_the_conduction_band_Å3": {"r²SCAN": 13.9, "HSE06": 13.7, "PBEsol": 13.0}}, "saddle": {"charge": 1, "net_spin_μB": 0, "structure_in_r²SCAN": {"point_group_within_0.04_Å": "3m", "in_words": "One Ag lies between the sites, with 3 Si at 2.49 Å and 3 Ge at 2.50 Å.", "nearest_atoms_Å": ["Ag 0.00 0.00 0.00", "Si -0.66 0.66 -2.31", "Si -0.66 -2.31 0.66", "Si 2.31 0.66 0.66", "Ge -2.18 -0.86 -0.86", "Ge 0.86 2.18 -0.86", "Ge 0.86 -0.86 2.18"]}, "Bader_charges_and_volumes_in_r²SCAN": "Ag -0.10 e and 17.9 Å³", "elastic_dipole_eV": {"r²SCAN": [10.6, 10.6, 10.6, -1.6, 1.6, 1.6], "HSE06": [10.5, 10.5, 10.5, -1.7, 1.7, 1.7], "PBEsol": [9.7, 9.7, 9.7, -1.5, 1.5, 1.5]}, "relaxation_volume_Å3": {"r²SCAN": 20.0, "HSE06": 19.8, "PBEsol": 19.3}, "relaxation_volume_with_the_Fermi_level_at_the_conduction_band_Å3": {"r²SCAN": 17.2, "HSE06": 16.9, "PBEsol": 16.2}}, "hop": {"largest_moves_between_its_ends": "Ag by (-1.4, 1.4, 1.4) Å", "barrier_eV": {"r²SCAN": 0.39, "HSE06": 0.44, "PBEsol": 0.42}, "migration_dipole_eV": {"r²SCAN": [1.8, 1.8, 1.8, -1.6, 1.6, 1.6], "HSE06": [1.7, 1.7, 1.7, -1.7, 1.7, 1.7], "PBEsol": [1.6, 1.6, 1.6, -1.5, 1.5, 1.5]}, "migration_volume_Å3": {"r²SCAN": 3.4, "HSE06": 3.3, "PBEsol": 3.2}, "slopes_of_the_barrier": {"meV_per_%_of_biaxial_strain": {"(0 0 1), (0 1 0), (1 0 0)": {"r²SCAN": -23, "HSE06": -23, "PBEsol": -20}}, "meV_per_%_of_strain_under_uniaxial_stress": {"[1 1 0], [0 1 -1], [1 0 1]": {"r²SCAN": -28, "HSE06": -29, "PBEsol": -25}, "[1 -1 0], [1 0 -1], [0 1 1]": {"r²SCAN": 6, "HSE06": 7, "PBEsol": 5}}}, "classical_rates_with_an_assumed_prefactor_of_1e13_per_s": {"at_400_°C": {"log10_of_hops_per_s": {"r²SCAN": 10.1, "HSE06": 9.7, "PBEsol": 9.9}, "factor_at_1_GPa_of_pressure": {"r²SCAN": 0.69, "HSE06": 0.7, "PBEsol": 0.71}, "range_of_the_methods_in_decades": 0.4}, "at_1000_°C": {"log10_of_hops_per_s": {"r²SCAN": 11.5, "HSE06": 11.2, "PBEsol": 11.3}, "factor_at_1_GPa_of_pressure": {"r²SCAN": 0.82, "HSE06": 0.83, "PBEsol": 0.83}, "range_of_the_methods_in_decades": 0.2}}}, "agreement_of_the_methods": "Each of the defect's volumes and slopes has 3 methods. Of the 7 that aren't close to zero, they agree on every sign, and their range is a median 6% of the largest size.", "series_in_r²SCAN": {"hydrostatic_pressure": {"volume_change_%": [-1.5, 0.0, 1.5], "pressure_GPa": [1.31, 0.0, -1.22], "lowest_form": {"mean_distance_from_Ag_to_its_4_nearest_Si_Å": [2.519, 2.528, 2.537]}, "saddle": {"mean_distance_from_Ag_to_its_3_nearest_Si_Å": [2.477, 2.487, 2.497]}, "barrier_eV": [0.415, 0.388, 0.362]}, "biaxial_strain_on_(0 0 1)_unless_another_is_named": {"strain_%": [-2.0, -1.0, 0.0, 1.0, 2.0], "stress_GPa": [-3.53, -1.7, 0.0, 1.59, 3.07], "volume_change_per_unit_strain": 1.3, "lowest_form": {"mean_distance_from_Ag_to_its_4_nearest_Si_Å": [2.513, 2.52, 2.528, 2.536, 2.544]}, "saddle": {"mean_distance_from_Ag_to_its_3_nearest_Si_Å": [2.465, 2.479, 2.487, 2.496, 2.509]}, "barrier_eV": [0.439, 0.412, 0.388, 0.366, 0.347]}, "uniaxial_stress_along_[1 1 0]_unless_another_is_named": {"strain_%": [-1.0, 0.0, 1.0], "stress_GPa": [-1.63, 0.0, 1.55], "volume_change_per_unit_strain": 0.63, "lowest_form": {"mean_distance_from_Ag_to_its_4_nearest_Si_Å": [2.524, 2.528, 2.532]}, "saddle": {"direction": ["[1 -1 0]", null, "[1 1 0]"], "mean_distance_from_Ag_to_its_3_nearest_Si_Å": [2.485, 2.487, 2.493]}, "barrier_eV": [0.382, 0.388, 0.362]}}, "run_times": ["r²SCAN relaxation and search for lower states of the perfect supercell, in the DFT code (256 atoms): 131 s on 32 vCPUs (AMD EPYC).", "r²SCAN relaxation and search for lower states, in the DFT code (257 atoms): 256 s on 32 vCPUs (AMD EPYC).", "r²SCAN relaxations and searches for lower states under strain of the perfect supercell, in the DFT code, 4 runs (256 atoms): 213 to 426 s each on 32 vCPUs (AMD EPYC).", "r²SCAN relaxations and searches for lower states under strain, in the DFT code (257 atoms): 2,070 s on 32 vCPUs (AMD EPYC).", "r²SCAN saddle search and search for lower states, in the DFT code (257 atoms): 865 s on 32 vCPUs (AMD EPYC).", "r²SCAN saddle searches and searches for lower states under strain, in the DFT code (257 atoms): 2,655 s on 32 vCPUs (AMD EPYC).", "HSE06 relaxation and search for lower states of the perfect supercell, in the DFT code (256 atoms): 55 s on one H200.", "HSE06 relaxation and search for lower states, in the DFT code (257 atoms): 61 s on one H200.", "HSE06 saddle search and search for lower states, in the DFT code (257 atoms): 78 s on one H200.", "PBEsol relaxation and search for lower states of the perfect supercell, in the DFT code (256 atoms): 169 s on 16 vCPUs (AMD EPYC).", "PBEsol relaxation and search for lower states, in the DFT code (257 atoms): 296 s on 16 vCPUs (AMD EPYC).", "PBEsol saddle search and search for lower states, in the DFT code (257 atoms): 349 s on 16 vCPUs (AMD EPYC)."]}